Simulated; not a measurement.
{"material": "P6₃/mmc CuS(0001) on I4/mmm WSi₂(001)", "family": "joints between two conductors", "design": {"substrate": "WSi2", "film": "CuS", "fit": 1}, "method": "One abrupt interface between two stoichiometric slabs in vacuum, at 0 K, with the film strained to the substrate. Indices are on the axes of each space group's standard setting. Each crystal was relaxed beforehand in r²SCAN+rVV10 in VASP. The learned potential PET-MAD ranked its faces and endings, and with D3 chose the arrangement, and but for magnetic metals and some other magnets set the film's thinning and inner displacements and each slab's far face, which DFT holds as they are. r²SCAN+rVV10 in our DFT code (PAW, 480 eV, dipole correction) relaxed up to 6 Å on each side of the interface, and the same atoms of each slab alone, for up to three pairs of endings. The values are those of the pair with the highest work of separation less the cost of its two cuts, which is the potential's less what the bare slabs gain in DFT.", "check_against_measurements": {"summary": "The works were compared with published values for 30 pairs. The 6 pairs of solid elements, whose values rest on estimated surface energies, were 0.27 J/m² off (root mean square), but the 24 of a metal on a carbide, nitride or boride, mostly measured as liquid drops and then raised by 28% (the median by which the solid metals' calculated surface energies exceed their liquids' measured surface tensions), were 1.3 J/m² too high on average, and their differences hardly beat predicting none (1.15 against 1.26 J/m²). The work functions of 41 faces, nearly all of elements, were 0.31 eV off, and 0.11 eV too low on average. Works between other compounds, and the distance, are unchecked. About a fifth of the library was added after this comparison: most of its magnets, ordered alloys and semimetals, every crystal of over 24 atoms, and those with Pr, Nd or a noble gas.", "properties": {"work of separation": {"bar": "missed, with an error in a change of 1.18 J/m², against a bar of 0.45 and 1.44 for predicting no change", "least_change_taken_as_resolved": "1.45 J/m²"}, "contact potential": {"bar": "missed, with an error in a change of 0.41 eV, against a bar of 0.30 and 0.82 for predicting no change", "least_change_taken_as_resolved": "0.45 eV"}}}, "warnings": ["Nothing tests how far the two crystals would react in time, or whether this interface could be grown. Other faces, endings or oxygen contents can give very different values."], "substrate": {"formula": "WSi2", "space_group": "I4/mmm", "lattice_lengths_A": [3.204, 3.204, 7.795], "face": "(001)", "cells_in_the_ending": 1, "outer_planes_before_relaxing": "Si, W at 1.3 Å, Si at 2.6 Å", "on_the_relaxed_bare_face": "each element's outermost atom lies at a depth of 0.0 Å for Si and 1.2 Å for W", "bare_work_function_eV": 4.62}, "film": {"formula": "CuS", "space_group": "P6_3/mmc", "lattice_lengths_A": [3.755, 3.755, 16.253], "face": "(0001)", "cells_in_the_ending": 1, "outer_planes_before_relaxing": "CuS, Cu at 2.3 Å", "on_the_relaxed_bare_face": "each element's outermost atom lies at a depth of 0.0 Å for S and 0.0 Å for Cu", "note": "The lattice lengths are the unstrained crystal's, and the bare levels the strained film's.", "bare_work_function_eV": 5.65}, "fit": "5 cells of CuS(0001) on 6 of WSi₂(001), with [1-100] along [100], in 61.6 Å² and 114 atoms; the film is strained by +2.4% and −1.5% in the plane and −0.1% along its normal", "values": {"work_of_separation_J_per_m2": 1.9, "shortest_distance_across_A": 2.24, "contact_potential_eV": 1.03}, "standard_errors": {}, "definitions": {"work_of_separation_J_per_m2": "The energy to part the interface into two relaxed slabs, with the film still strained.", "shortest_distance_across_A": "The shortest distance between an atom of the substrate and one of the film.", "contact_potential_eV": "The film's work function less the substrate's, on the bare faces that join."}, "search": ["the learned potential PET-MAD, with D3's dispersion, relaxed 32 placings of 2 pairs of endings, and has a work of separation of 2.14 J/m² for this one", "WSi₂ ends, before relaxing and in one cell of its face, in Si, W at 1.3 Å, Si at 2.6 Å", "CuS ends, before relaxing and in one cell of its face, in CuS, Cu at 2.3 Å"], "other_endings": ["in the same DFT with CuS ending in Cu, S at 0.7 Å, S at 2.8 Å, which ranks 0.08 J/m² behind: contact potential −0.82 eV and work of separation 1.81 J/m², with a bare work function of 3.80 eV for CuS and S–Si nearest across (its joined cell's furthest atom, of S, moved 0.52 Å)"], "bonding": "shortest distance across 2.24 Å (Cu–Si, the film's atom first); contacts within 1.17 times their covalent radii and 0.7 Å of both atoms' shortest: Cu–Si 19.5 per nm² at 2.24–2.63 Å, S–Si 6.5 per nm² at 2.28–2.52 Å, Cu–W 4.9 per nm² at 2.75–2.81 Å", "structure": {"cell_A": [[-6.407, 0.0, 0.0], [-3.204, -9.611, 0.0], [0.0, 0.0, 40.32]], "symbols": "Si W Si Si W Si Si W Si Si W Si Si W Si Si W Si Si W Si Si W Si Si W Si Si W Si Si W Si Si W Si Si W Si Si W Si Si W Si Si W Si Si W Si Si W Si Cu S S Cu Cu S Cu S S Cu Cu S Cu S S Cu Cu S Cu S S Cu Cu S Cu S S Cu Cu S Cu S S Cu Cu S Cu S S Cu Cu S Cu S S Cu Cu S Cu S S Cu Cu S Cu S S Cu Cu S", "substrate_atoms": 54, "positions_from_the_learned_potential_A": [[-4.8, -4.81, 7.2], [-6.4, -6.41, 8.48], [-4.8, -4.81, 9.73], [-6.41, -6.41, 11.03], [-4.81, -4.81, 12.32], [-6.4, -6.4, 13.62], [-4.8, -4.81, 14.93], [-6.39, -6.43, 16.19], [-4.79, -4.76, 17.49], [-4.8, -1.6, 7.2], [-6.4, -3.2, 8.48], [-4.8, -1.6, 9.73], [-6.41, -3.2, 11.03], [-4.81, -1.6, 12.32], [-6.41, -3.21, 13.62], [-4.8, -1.61, 14.9], [-6.41, -3.22, 16.18], [-4.92, -1.58, 17.39], [-8.0, -4.81, 7.2], [-3.2, -6.41, 8.48], [-8.01, -4.81, 9.73], [-3.2, -6.41, 11.03], [-1.6, -4.81, 12.32], [-3.2, -6.4, 13.61], [-8.01, -4.8, 14.93], [-3.21, -6.39, 16.18], [-8.0, -4.85, 17.49], [-1.6, -1.6, 7.2], [-3.2, -3.2, 8.48], [-1.6, -1.6, 9.73], [-3.2, -3.2, 11.03], [-1.6, -1.6, 12.32], [-3.2, -3.21, 13.62], [-1.6, -1.61, 14.91], [-3.19, -3.18, 16.2], [-1.51, -1.61, 17.47], [-4.8, -8.01, 7.2], [-3.2, -0.0, 8.48], [-4.8, -8.01, 9.73], [-3.2, -0.0, 11.03], [-4.81, -8.01, 12.32], [-3.2, -0.0, 13.62], [-4.81, -8.0, 14.91], [-6.4, -9.61, 16.17], [-4.71, -8.0, 17.47], [-8.0, -8.01, 7.2], [-6.4, -0.0, 8.48], [-8.01, -8.01, 9.73], [-6.41, -0.0, 11.03], [-8.01, -8.01, 12.32], [-0.0, -0.0, 13.6], [-8.0, -8.0, 14.9], [-0.02, -0.0, 16.15], [-8.13, -8.03, 17.38], [-4.53, -3.88, 33.12], [-2.35, -3.88, 32.93], [-2.31, -3.85, 30.75], [-3.34, -5.77, 30.07], [-4.36, -3.86, 27.76], [-3.34, -5.78, 27.76], [-3.31, -5.78, 25.44], [-2.28, -3.86, 24.75], [-2.3, -3.85, 22.64], [-4.47, -3.89, 22.01], [-3.27, -5.94, 18.97], [-4.34, -3.97, 19.71], [-7.74, -5.8, 33.12], [-5.56, -5.8, 32.93], [-5.52, -5.77, 30.75], [-6.54, -7.69, 30.07], [-7.57, -5.78, 27.76], [-6.54, -7.7, 27.76], [-6.51, -7.7, 25.44], [-5.48, -5.78, 24.75], [-5.5, -5.8, 22.64], [-7.67, -5.76, 22.01], [-6.56, -7.69, 18.98], [-7.54, -5.69, 19.71], [-4.53, -0.03, 33.12], [-2.35, -0.04, 32.93], [-2.31, -0.01, 30.75], [-3.34, -1.93, 30.07], [-4.36, -0.01, 27.76], [-3.34, -1.93, 27.76], [-3.31, -1.93, 25.44], [-2.28, -0.01, 24.75], [-2.29, -0.02, 22.65], [-4.46, -0.02, 22.04], [-3.36, -1.98, 18.98], [-4.3, -0.03, 19.82], [-4.53, -7.72, 33.12], [-8.76, -7.72, 32.93], [-8.72, -7.69, 30.75], [-0.14, -0.01, 30.07], [-4.36, -7.7, 27.76], [-0.13, -0.01, 27.76], [-0.11, -0.01, 25.44], [-8.68, -7.7, 24.75], [-8.68, -7.7, 22.64], [-4.46, -7.72, 22.06], [-6.36, -0.01, 18.93], [-4.37, -7.78, 19.72], [-1.33, -1.96, 33.12], [-5.56, -1.96, 32.93], [-5.52, -1.93, 30.75], [-6.54, -3.85, 30.07], [-1.16, -1.93, 27.76], [-6.54, -3.86, 27.76], [-6.51, -3.85, 25.44], [-5.48, -1.93, 24.75], [-5.48, -1.95, 22.64], [-1.26, -1.93, 22.06], [-6.48, -3.71, 18.98], [-1.16, -1.86, 19.72]], "relaxed_positions_A": [[-4.8, -4.81, 7.2], [-6.4, -6.41, 8.48], [-4.8, -4.81, 9.73], [-6.41, -6.41, 11.03], [-4.81, -4.81, 12.32], [-6.41, -6.4, 13.64], [-4.81, -4.81, 14.94], [-6.41, -6.43, 16.21], [-4.79, -4.76, 17.51], [-4.8, -1.6, 7.2], [-6.4, -3.2, 8.48], [-4.8, -1.6, 9.73], [-6.41, -3.2, 11.03], [-4.81, -1.6, 12.32], [-6.41, -3.21, 13.63], [-4.79, -1.61, 14.93], [-6.43, -3.22, 16.22], [-4.97, -1.59, 17.44], [-8.0, -4.81, 7.2], [-3.2, -6.41, 8.48], [-8.01, -4.81, 9.73], [-3.2, -6.41, 11.03], [-1.6, -4.81, 12.32], [-3.21, -6.41, 13.62], [-8.01, -4.8, 14.94], [-3.22, -6.39, 16.22], [-8.01, -4.84, 17.51], [-1.6, -1.6, 7.2], [-3.2, -3.2, 8.48], [-1.6, -1.6, 9.73], [-3.2, -3.2, 11.03], [-1.6, -1.6, 12.32], [-3.2, -3.21, 13.64], [-1.61, -1.6, 14.93], [-3.21, -3.18, 16.2], [-1.45, -1.61, 17.54], [-4.8, -8.01, 7.2], [-3.2, -0.0, 8.48], [-4.8, -8.01, 9.73], [-3.2, -0.0, 11.03], [-4.81, -8.01, 12.32], [-3.2, -0.0, 13.64], [-4.81, -8.01, 14.93], [-6.36, -9.61, 16.22], [-4.65, -8.0, 17.53], [-8.0, -8.01, 7.2], [-6.4, -0.0, 8.48], [-8.01, -8.01, 9.73], [-6.41, -0.0, 11.03], [-8.01, -8.01, 12.32], [-0.0, 0.0, 13.61], [-8.0, -8.0, 14.93], [-0.0, 0.0, 16.19], [-8.17, -8.02, 17.44], [-4.53, -3.88, 33.2], [-2.35, -3.89, 33.02], [-2.3, -3.86, 30.83], [-3.33, -5.78, 30.15], [-4.36, -3.86, 27.84], [-3.33, -5.78, 27.84], [-3.3, -5.78, 25.52], [-2.27, -3.86, 24.83], [-2.29, -3.86, 22.72], [-4.46, -3.9, 22.05], [-3.23, -5.87, 18.97], [-4.29, -3.89, 19.78], [-7.73, -5.81, 33.2], [-5.55, -5.81, 33.02], [-5.51, -5.78, 30.83], [-6.54, -7.7, 30.15], [-7.56, -5.78, 27.84], [-6.53, -7.71, 27.84], [-6.51, -7.7, 25.52], [-5.47, -5.78, 24.83], [-5.49, -5.79, 22.72], [-7.66, -5.75, 22.06], [-6.55, -7.74, 18.96], [-7.49, -5.76, 19.8], [-4.53, -0.04, 33.2], [-2.35, -0.04, 33.02], [-2.3, -0.01, 30.83], [-3.33, -1.93, 30.15], [-4.36, -0.02, 27.84], [-3.33, -1.94, 27.84], [-3.3, -1.94, 25.52], [-2.27, -0.02, 24.83], [-2.29, -0.02, 22.74], [-4.46, -0.02, 22.13], [-3.35, -1.89, 18.96], [-4.28, -0.01, 19.93], [-4.53, -7.73, 33.2], [-8.75, -7.73, 33.02], [-8.71, -7.7, 30.83], [-0.13, -0.01, 30.15], [-4.36, -7.71, 27.84], [-0.13, -0.02, 27.84], [-0.1, -0.02, 25.52], [-8.68, -7.71, 24.83], [-8.68, -7.7, 22.72], [-4.45, -7.72, 22.14], [-6.33, -0.01, 18.94], [-4.39, -7.75, 19.79], [-1.32, -1.96, 33.2], [-5.55, -1.96, 33.02], [-5.51, -1.93, 30.83], [-6.54, -3.86, 30.15], [-1.15, -1.94, 27.84], [-6.53, -3.86, 27.84], [-6.51, -3.86, 25.52], [-5.47, -1.94, 24.83], [-5.47, -1.95, 22.72], [-1.25, -1.93, 22.13], [-6.45, -3.78, 18.97], [-1.18, -1.89, 19.79]], "largest_force_eV_per_A": 0.067}, "run_times": ["structure search with the learned potential PET-MAD and D3 (114 atoms): 125 s on 16 vCPUs (Intel Xeon).", "r²SCAN+rVV10 relaxation of a slab in our DFT code, 5 runs (54 to 114 atoms): 72 to 555 s each on 16 vCPUs (Intel Xeon).", "r²SCAN+rVV10 single point of a slab in our DFT code, 5 runs (54 to 114 atoms): 54 to 851 s each on 16 vCPUs (Intel Xeon)."]}